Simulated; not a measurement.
{"step": "AlH3Cl* + Cu* → AlH2Cl* + CuH*", "face": "θ-CuAl₂(101)", "about": "Part of a network of reactions for the thermal atomic layer deposition of CuAl2 on itself. The slab was cut from the crystal at rev-vdW-DF2's lattice (a = 6.044, c = 4.870 Å), and is 6.3 Å thick, with its lowest 42% of atoms held and Al and Cu outermost. In rev-vdW-DF2 its surface energy is 20% above that of the lowest face that was tried, (001), at chemical potentials midway between those of the film's equilibria with its two neighbouring solids. In rev-vdW-DF2's tests of this slab with Cl, CO and an adatom, a finer k-mesh than the energies' moved an energy of adsorption by up to 0.03 eV (2.5%), a wider cell (where the site was the same) by 0.01 eV (1.1%), and more held layers by 0.11 eV (10.4%), where the percentages are of those energies' mean size. By rev-vdW-DF2's static energies this ending would take up more Al even at the film's Al-poor limit, so a lone fragment here binds to a face that would probably be partly covered. The film is taken to be this form of the crystal, though it may grow in another, or be amorphous.", "method": "Plane-wave PAW DFT in our DFT code. rev-vdW-DF2 made the structures and vibrations, from starts that learned potentials proposed, and r²SCAN+rVV10, optB88-vdW and RPBE are single points on those structures. optB88-vdW is close kin to rev-vdW-DF2, so their agreement shows little, and RPBE has no dispersion, so it binds large fragments too weakly. A star marks what is adsorbed. Each fragment is alone in its cell on a clean face, where a film that grows is crowded and rough. Energies are electronic, with no zero-point energy unless they say so. The slab is Al48Cu24, with its lowest 30 atoms held, in a cell of 1.41 nm² by 22.5 Å, with a dipole correction. Its k-mesh is 2×2 shifted for structures and 3×3 shifted for energies, which are extrapolated from a Gaussian smearing of 0.2 eV. Each energy had a search for lower electronic states. rev-vdW-DF2's also tested for a magnet, and the other methods have spin only where it found one. Wavenumbers are with the slab held still, so by the reduced mass the stretch of a bond to one of its atoms is too low, by up to about half where that atom is much the lighter. Reactants and products are each at their lowest found, and apart, from runs that aren't among those timed here. Atoms count as bonded within 1.22 times the sum of their covalent radii plus 0.1 Å, and hollows of different stacking aren't told apart.", "search": "The learned potential PET-MAD began 18 scans and 40 guesses with the bonds half made, and refined the lowest, which it also tried at 24 other places. Another learned potential climbed from 32 copies of the lowest tops. DFT tried 4 of the lowest paths, and a lower one may exist. Moves between sites and conformers are taken to be faster than the step. One calculator jumped between all these structures, which is the likely cause of any warning on its trajectory's energy.", "known_errors": ["Against 15 barriers of small molecules on Ru, Rh, Ir and NiAl, derived from measurements (three are those of functionals that match molecular beams, one of them RPBE), the mean absolute error was 0.41 eV (46% of the mean size) in rev-vdW-DF2, 0.50 (55%) in r²SCAN+rVV10, 0.35 (39%) in optB88-vdW and 0.16 (18%) in RPBE. On average rev-vdW-DF2 put the 7 from the gas 0.56 eV (77%) too low, the 5 splittings on the surface 0.29 eV (31%) too low and the 3 recombinations 0.28 eV (22%) too high. In rev-vdW-DF2, 29 differences between them of over 0.2 eV (0.87 on average) were 58% off, and 86% had the right sign. So rev-vdW-DF2 missed our pass mark (0.2 eV and 25%, with differences under 50% off and 85% right in sign). RPBE met it. Trends between faces are barely tested. No measured case had a halogen, a precursor or a large ligand, or was on Mo or a silicide.", "In all 26 whole reactions that were checked against tabulated enthalpies (of metal halides, carbonyls and RuO₄), all four methods put the way from the gaseous precursor to the film too far uphill, by a mean 1.6 to 1.9 eV a molecule (47% to 57% of the mean size). Their spread doesn't show this error, and how it's shared among the steps is unknown.", "A random 162 steps were searched again on PET-MAD alone, about three times as hard and from another seed. In rev-vdW-DF2 its top was over 0.1 eV lower (about 14% of a typical barrier) in 24, and that much higher in 11. Only 10 of the lower ones were converged saddles that lead to the products, and those were at most 0.5 eV lower.", "As a test of the program alone, VASP made r²SCAN+rVV10 single points on the same structures for 1099 steps of smaller fragments without spin. Its barriers differed from our DFT code's by a mean 0.004 eV (0.6% of their mean size), and by at most 0.03."], "outcome": "The top is a saddle that was converged on DFT's forces, with a negative curvature along its mode. DFT relaxations from its two sides gave the structures before and after it. Those could stop at 0.05 eV/Å, so either may be a shelf and no true minimum. It's the highest point of a path of several stages, not all of which DFT followed.", "top_above_the_reactants_eV": {"rev-vdW-DF2": 0.28, "r²SCAN+rVV10": 0.37, "optB88-vdW": 0.25, "RPBE": 0.18, "range": "0.19 eV, 70% of their mean size (0.12 eV without RPBE)"}, "reaction_energy_eV": {"rev-vdW-DF2": -0.22, "r²SCAN+rVV10": -0.25, "optB88-vdW": -0.19, "RPBE": -0.31, "range": "0.12 eV, 49% of their mean size (0.06 eV without RPBE)", "signs": "agree"}, "rates": {"about": "By transition-state theory, at kT/h over the highest in free energy of the top and the two sides, with no tunnelling, diffusion or count of equivalent paths. Where two fragments meet, a constant is per site, and is to be multiplied by both coverages. The adsorbate's atoms vibrate harmonically on a rigid slab, with imaginary modes and those under 50 cm⁻¹ raised to that, which understates the entropy of what is loosely bound.", "°C": [200, 300, 400], "forward": {"rev-vdW-DF2_zero_point_change_to_the_top_eV": -0.03, "rev-vdW-DF2_prefactor_over_the_top_at_300_°C_per_s": "5.4e+12", "log10_rate_constant_per_s": {"rev-vdW-DF2": [10.0, 10.5, 10.8], "r²SCAN+rVV10": [9.1, 9.7, 10.2], "optB88-vdW": [10.4, 10.8, 11.1], "RPBE": [11.1, 11.4, 11.6], "range": [2.0, 1.7, 1.4], "range_without_RPBE": [1.3, 1.1, 0.9]}}, "backward": {"rev-vdW-DF2_zero_point_change_to_the_top_eV": -0.01, "rev-vdW-DF2_prefactor_over_the_top_at_300_°C_per_s": "4.9e+12", "log10_rate_constant_per_s": {"rev-vdW-DF2": [7.4, 8.4, 9.0], "r²SCAN+rVV10": [6.3, 7.4, 8.2], "optB88-vdW": [8.1, 9.0, 9.5], "RPBE": [7.6, 8.5, 9.2], "range": [1.8, 1.6, 1.3], "range_without_RPBE": [1.8, 1.6, 1.3]}}}, "in_rev-vdW-DF2": {"apart": {"AlH3Cl*": "Al to 1 Al and 1 Cu; Cl to 1 Al; H to 1 Cu; H to 1 Al", "Cu*": "Cu to 5 Al and 1 Cu", "AlH2Cl*": "Al to 2 Al and 1 Cu; H to 1 Al (×2)", "CuH*": "Cu to 5 Al and 1 Cu; H to 1 Al"}, "along_the_path": {"before": {"eV_against_the_top_on_the_structures_mesh": -0.2, "parting_Al1–H3_Å": 1.58, "forming_H3–Cu6_Å": 4.39, "bonded": "Al to 2 Al and 1 Cu; Cl to 1 Al; H to 1 Cu; H to 1 Al; Cu to 5 Al and 1 Cu"}, "top": {"eV_against_the_top_on_the_structures_mesh": 0.0, "parting_Al1–H3_Å": 1.6, "forming_H3–Cu6_Å": 2.83, "bonded": "Al to 1 Al and 1 Cu; H to 1 Cu; H to 1 Al; Cu to 5 Al and 1 Cu"}, "after": {"eV_against_the_top_on_the_structures_mesh": -0.34, "parting_Al1–H3_Å": 1.72, "forming_H3–Cu6_Å": 1.65, "bonded": "Al to 2 Al and 1 Cu; H to 1 Al and 1 Cu; H to 1 Al; Cu to 5 Al and 1 Cu"}}, "at_the_top": {"bonds_to_the_slab_Å": {"Al1–Cu(s)": [2.69], "Al1–Al(s)": [2.96], "H4–Cu(s)": [1.66], "H5–Al(s)": [1.8], "Cu6–Al(s)": [2.37, 2.49, 2.54, 2.58, 2.64], "Cu6–Cu(s)": [2.6]}, "own_bonds_Å": {"Al1–Cl2": 2.14, "Al1–H3": 1.6, "Al1–H4": 1.83, "Al1–H5": 1.68}, "bader_charge_e": -1.83, "bader_charges_e": {"Al1": 2.23, "Cl2": -0.82, "H3": -0.69, "H4": -0.67, "H5": -0.83, "Cu6": -1.06}, "work_function_eV": {"clean": 4.6, "with_it": 4.97}, "d_band_centre_of_the_bonded_atoms_when_clean_eV": -3.3, "largest_move_of_a_slab_atom_Å": 0.3, "wavenumbers_cm-1": "44i 46 78 101 116 131 146 161 397 459 491 565 650 920 1006 1292 1512 1817", "structure_Å": "Al1 0.00 0.00 2.15; Cl2 0.33 -1.68 3.43; H3 -0.48 1.41 2.71; H4 -1.47 -0.36 1.12; H5 1.45 0.30 1.35; Cu6 -0.18 2.76 0.25; Al(s) 1.34 0.70 -0.40; Cu(s) -0.76 -0.96 -0.25; Al(s) 0.34 3.16 -2.03; Al(s) -1.72 4.60 -0.61; Cu(s) 2.35 3.03 -0.28; Al(s) -2.13 1.23 -0.03; Al(s) 0.96 5.08 0.05"}}, "run_times": ["a search for a fragment's poses with the learned potential PET-MAD (77 atoms): 259 s on 16 vCPUs (Intel Xeon).", "a search for a step's saddles with the learned potential PET-MAD (78 atoms): 1,888 s on 16 vCPUs (Intel Xeon).", "rev-vdW-DF2 search for a saddle and its ends in our DFT code, with the learned potential PET-MAD choosing the steps, 2 runs (78 atoms): 259 to 1,770 s each on 16 vCPUs (AMD EPYC, Intel Xeon).", "rev-vdW-DF2 relaxation of a slab in our DFT code (72 atoms): 53 s on 16 vCPUs (Intel Xeon).", "rev-vdW-DF2 single point on a slab in our DFT code, with a search for lower electronic states, 3 runs (72 to 78 atoms): 18 to 276 s each on 16 vCPUs (AMD EPYC, Intel Xeon).", "r²SCAN+rVV10 single point on a slab in our DFT code, with a search for lower electronic states, 2 runs (72 to 78 atoms): 152 to 287 s each on 16 vCPUs (Intel Xeon).", "optB88-vdW single point on a slab in our DFT code, with a search for lower electronic states, 2 runs (72 to 78 atoms): 28 to 87 s each on 16 vCPUs (AMD EPYC, Intel Xeon).", "RPBE single point on a slab in our DFT code, with a search for lower electronic states, 2 runs (72 to 78 atoms): 21 to 30 s each on 16 vCPUs (AMD EPYC).", "searches for saddles and their ends with a learned potential, and not DFT (78 atoms): 13 s on one shared H100.", "rev-vdW-DF2 force constants of an adsorbate by finite differences in our DFT code (78 atoms): 887 s on 16 vCPUs (Intel Xeon)."]}